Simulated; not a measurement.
{"formula": "ZnV2O6", "space_group": "Pbcn", "property": "surface energy and band edges", "of": {"face": "(0 1 0)", "termination": "2 O, with 4 O at 0.17 Å beneath it as cut"}, "method": {"name": "r²SCAN on a slab, with HSE06 for the band edges that are marked so", "program": "dft", "known_error": "In our tests on ten faces, ionisation energies were on average 0.4 eV off in HSE06 and 0.8 in r²SCAN, and up to 1.1 and 1.7 too low (MgO), and seven faces' affinities 0.3 and 0.4 eV off on average, and up to 0.9 and 1.2; the surface energy is untested."}, "notes": ["The band edges are the crystal's own, and leave out the face's states in the gap.", "The cut breaks 12.4 V–O (2.04 to 2.25 Å) and 6.2 Zn–O (2.20 Å) bonds per nm², for the two new faces together.", "The slab is bare and stoichiometric. A learned potential (PET-OMat) chose its cut and starting positions, from which r²SCAN relaxed it, with its middle held. A reconstruction may have been missed.", "The remaining notes are on the crystal's structure and ground state.", "In our tests on thirteen oxides of pentavalent V, the gap in r²SCAN was from 13% narrower than the measured one to 30% wider, and more often wider."], "caution": "Some of these results are doubtful; see the notes after them.", "structure": {"cell": {"a": 13.515, "b": 5.589, "c": 4.778}, "sites": [["Zn", "4c", 0, 0.188, 0.25], ["V", "8d", 0.1627, 0.3158, 0.7464], ["O", "8d", 0.0837, 0.1247, 0.5988], ["O", "8d", 0.0984, 0.3997, 0.0516], ["O", "8d", 0.2467, 0.3644, 0.4046]], "relaxed_in": "r²SCAN", "starting_structure": "a calculated one from the Materials Cloud three-dimensional crystals database, as copied in the data set Massive Atomic Diversity", "slab": {"atoms": 108, "thickness_A": 16.8, "surface_cell": {"a": 4.78, "b": 13.51, "gamma": 90.0}}}, "values": {"surface_energy_J_per_m2": 0.52, "ionisation_energy_eV": 8.69, "electron_affinity_eV": 6.24, "ionisation_energy_hse06_eV": 9.36, "electron_affinity_hse06_eV": 5.85, "gap_at_face_eV": 2.22, "filled_surface_states_above_valence_top_eV": 0.22, "tensile_surface_stress_averaged_over_directions_N_per_m": -0.7, "outer_atoms_move_out_from_slab_middle_A": {"O": 0.76}}, "ground_state": {"method": "r²SCAN", "program": "dft", "energy_above_hull_meV_per_atom": 11, "magnetic_order": "none"}, "notes_on_the_results": {"notes": ["Relaxing moves O atoms by up to 1.4 Å, so the values are of a face that has rearranged, and may no longer end as it was cut.", "The remaining notes are on the crystal's structure and ground state.", "Another structure of this formula, one from the Materials Project in space group C2/m, lies 6 meV per atom below the crystal."]}, "run_times": {"this_property": ["The learned potential PET-OMat, first guess at the structure, which DFT may not use (36 atoms): 12 s on 4 vCPUs (AMD EPYC).", "The learned potential PET-OMat, screening and relaxations of candidate slabs, 4 runs: from 3.8 min (at most 128 atoms, 1 face) to 14 min (at most 128 atoms, 10 faces) on 16 vCPUs (AMD EPYC), summing to 29 min.", "r²SCAN relaxation in a fixed cell, 2 runs (cell with vacuum): 50 s (72 atoms, 8 k-points, 7 steps) and 69 s (108 atoms, 4 k-points, 8 steps) on 16 vCPUs (AMD EPYC).", "r²SCAN single point, 2 runs (cell with vacuum): 21 s (72 atoms, 10 k-points) and 37 s (108 atoms, 5 k-points) on 16 vCPUs.", "r²SCAN single point, 2 runs (36 atoms): 11 s (35 k-points) and 16 s (50 k-points) on 4 vCPUs (Intel Xeon 6975P-C).", "r²SCAN relaxation in a fixed cell, 6 runs (cell with vacuum): from 40 s (72 atoms, 8 k-points, 8 steps) to 99 s (180 atoms, 4 k-points, 8 steps) on 16 vCPUs, summing to 7.4 min.", "r²SCAN single point, 8 runs (cell with vacuum): from 11 s (72 atoms, 3 k-points) to 63 s (180 atoms, 5 k-points) on 16 vCPUs, summing to 4.4 min.", "r²SCAN single point, 3 runs: from 26 s (72 atoms, 3 k-points, cell with vacuum) to 28 s (36 atoms, 50 k-points) on 4 vCPUs (AMD EPYC), summing to 81 s.", "r²SCAN single point with band energies, 4 runs (cell with vacuum): from 67 s (108 atoms, 10 k-points, bands at 22 k-points) to 2.7 min (180 atoms, 5 k-points, bands at 13 k-points) on 16 vCPUs (AMD EPYC), summing to 6.7 min.", "r²SCAN single point with band energies, 2 runs (36 atoms, bands at 1 k-point): 25 s (24 k-points) and 26 s (30 k-points) on 4 vCPUs (AMD EPYC).", "HSE06 single point with band energies (36 atoms, 24 k-points, bands at 6 k-points): 51 s on 16 vCPUs (AMD EPYC).", "HSE06 single point, 4 runs (3 k-points, cell with vacuum): from 54 s (72 atoms) to 3.4 min (108 atoms) on 16 vCPUs (AMD EPYC), summing to 6.4 min.", "Together these used 16 vCPU-hours.", "These runs were for 4 cuts of its faces together."]}}